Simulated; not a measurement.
{"formula": "Ca2CuRh3O8", "space_group": "Cm", "property": "electric field gradients and quadrupole couplings", "method": {"name": "r²SCAN+U (U = 3 eV on Cu)", "program": "dft", "known_error": "In our tests on 74 crystals, none a known magnet or with a U, 83 quadrupole couplings lay typically 10% from the measured ones, but small ones can be far off, and in four salts with nearly degenerate d orbitals Fe's Mössbauer splittings were mostly 1.6 to 3 times too large."}, "notes": ["The gradients are for atoms at rest. Vzz is the tensor's principal value of largest size. A coupling is the size of eQVzz/h, for the isotope's tabulated quadrupole moment Q (Stone, IAEA, INDC(NDS)-0833, 2021). A site's number counts its element's sites in the structure's order.", "The gradients are those of the magnetic state, whose order, uneven filling of the orbitals or slight distortion can give a site a gradient or an asymmetry that the structure's symmetry forbids. Where it makes a site's atoms differ, the largest is given. An NQR line leaves out the hyperfine field of that order, which would split it.", "The remaining notes are on the crystal's structure and ground state.", "r²SCAN+U can choose the wrong magnetic order, or give one to a crystal that really has none.", "Where Cu is beyond divalent, the gap and the moments can be false: r²SCAN with a U gave both to LaCuO₃, whose films are paramagnetic metals (Wang et al., arXiv:2504.07369, 2025).", "With a U, an order of the d orbitals can distort a crystal far more than it really does."], "caution": "Some of these results are doubtful; see the notes after them.", "structure": {"cell": {"a": 10.454, "b": 6.303, "c": 6.612, "beta": 125.64}, "sites": [["Ca", "2a", 0, 0, 0], ["Ca", "2a", 0.3681, 0, 0.1065], ["Cu", "2a", 0.56, 0, 0.7109], ["Rh", "2a", 0.0023, 0, 0.4949], ["Rh", "4b", 0.2531, 0.2516, 0.4992], ["O", "2a", 0.2435, 0, 0.6906], ["O", "2a", 0.2655, 0, 0.3184], ["O", "2a", 0.7373, 0, 0.6845], ["O", "2a", 0.7635, 0, 0.3102], ["O", "4b", 0.0193, 0.22, 0.295], ["O", "4b", 0.4964, 0.2813, 0.7118]], "relaxed_in": "r²SCAN+U (U = 3 eV on Cu)", "starting_structure": "a calculated one from the Alexandria database"}, "values": {"sites": {"Ca1": {"Vzz_1e21_V_per_m2": -3.95, "asymmetry": 0.51, "isotope": "43Ca", "quadrupole_coupling_size_MHz": 3.89, "highest_NQR_line_MHz": 0.812}, "Ca2": {"Vzz_1e21_V_per_m2": -4.03, "asymmetry": 0.66, "isotope": "43Ca", "quadrupole_coupling_size_MHz": 3.98, "highest_NQR_line_MHz": 0.813}, "Cu": {"Vzz_1e21_V_per_m2": -4.89, "asymmetry": 0.61, "Vzz_axis": "at 85° to its shortest bond (to O)", "isotope": "63Cu", "quadrupole_coupling_size_MHz": 26.0, "highest_NQR_line_MHz": 13.8}, "Rh1": {"Vzz_1e21_V_per_m2": -8.57, "asymmetry": 0.06}, "Rh2": {"Vzz_1e21_V_per_m2": -4.51, "asymmetry": 0.45}, "O1": {"Vzz_1e21_V_per_m2": -4.26, "asymmetry": 0.24, "isotope": "17O", "quadrupole_coupling_size_MHz": 2.64, "highest_NQR_line_MHz": 0.783}, "O2": {"Vzz_1e21_V_per_m2": -7.4, "asymmetry": 0.88, "isotope": "17O", "quadrupole_coupling_size_MHz": 4.58, "highest_NQR_line_MHz": 1.24}, "O3": {"Vzz_1e21_V_per_m2": -7.55, "asymmetry": 0.16, "isotope": "17O", "quadrupole_coupling_size_MHz": 4.68, "highest_NQR_line_MHz": 1.4}, "O4": {"Vzz_1e21_V_per_m2": -5.6, "asymmetry": 0.11, "isotope": "17O", "quadrupole_coupling_size_MHz": 3.46, "highest_NQR_line_MHz": 1.04}, "O5": {"Vzz_1e21_V_per_m2": -7.18, "asymmetry": 0.74, "isotope": "17O", "quadrupole_coupling_size_MHz": 4.44, "highest_NQR_line_MHz": 1.23}, "O6": {"Vzz_1e21_V_per_m2": -5.51, "asymmetry": 0.13, "isotope": "17O", "quadrupole_coupling_size_MHz": 3.41, "highest_NQR_line_MHz": 1.02}}}, "ground_state": {"method": "r²SCAN+U", "program": "dft", "energy_above_hull_meV_per_atom": 69, "magnetic_order": "antiferromagnetic"}, "notes_on_the_results": {"notes": ["By Löwdin's projections, Cu's d orbitals hold 9.44 electrons, and dxy + dx²−y² − (dxz + dyz)/2 − dz² is −0.43, with z along the axis of Vzz. These counts move charge from anions to cations, so they compare only between sites with like neighbours, and to about 0.03 electron. A positive imbalance makes Vzz more positive, but uneven p orbitals, which aren't counted, often outweigh it.", "Where the asymmetry is near 1, Vzz's sign and axis say little.", "The remaining notes are on the crystal's structure and ground state.", "The crystal's relaxation began in space group R3m with 14 atoms in the primitive cell, and didn't keep that symmetry.", "The electrons with a U may settle in several states, and this is the lowest that a search found in this cell.", "The crystal has moments on Rh, which has no U, and in our tests on such compounds so narrow a gap in r²SCAN+U was typically a seventh of HSE06's.", "The ground state leaves out spin–orbit coupling, which is strong on Rh, and can change or remove the moments, and with them the order and any gap."]}, "run_times": {"this_property": ["r²SCAN+U single point with electric field gradients (28 atoms, 108 k-points, spin-polarised): 48 s on 16 vCPUs (AMD EPYC).", "r²SCAN+U single point (28 atoms, 108 k-points, spin-polarised): 67 s on 16 vCPUs (AMD EPYC).", "Together these used 31 vCPU-minutes."]}}